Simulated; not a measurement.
{"formula": "C10H4I2O3", "space_group": "P-1", "property": "refractive index and optical absorption", "method": {"name": "r²SCAN+rVV10 by independent particles, moved to HSE06's gap, without excitons, local fields, phonons or spin–orbit coupling", "program": "dft", "known_error": "In our tests on three crystals of molecules or rare-gas atoms the refractive index was 6 to 9% too high, partly because their relaxed cells are denser than the measured ones."}, "notes": ["Local fields, which are strong in a molecule or a molecular ion, would lower the index most along its bonds, and can halve the birefringence, though they hardly changed a carbonate's. If p, d or f levels of I form a band edge, spin–orbit coupling mixes them, which can brighten a weak or forbidden transition, though not one that parity forbids, and can shrink the spread between polarisations.", "The onsets rest on HSE06's gap, which is too narrow in such crystals, and leave out excitons, which lower a real edge and so take back much of that error, or reverse it. In our two tests, that gap lay 0.3 and 0.4 eV above the measured edge of absorption.", "Coordinates of k are in the reciprocal axes of the conventional cell.", "The remaining notes are on the crystal's structure and ground state.", "In a crystal of molecules, the gap in r²SCAN+rVV10 was typically 35 to 45% narrower than by G₀W₀ in our tests."], "caution": "Some of these results are doubtful; see the notes after them.", "values": {"refractive_index_at_long_wavelengths": 2.0, "electronic_permittivity": 3.99, "refractive_index_at_589_nm": 2.1, "refractive_index_at_589_nm_by_polarisation": {"at 24° from a": 1.72, "at 41° from c": 2.25, "at 32° from b": 2.29}, "birefringence_at_long_wavelengths": 0.495, "birefringence_at_589_nm": 0.574, "abbe_number": 11, "onset_of_direct_absorption_at_1_per_μm_eV": 3.13, "onset_above_band_gap_eV": 0.1, "onset_of_direct_absorption_at_10_per_μm_eV": 3.25, "direct_absorption_at_589_nm_per_μm": 0, "efficiency_of_an_ideal_solar_cell_0.5_μm_thick_by_direct_absorption_percent": 3.2}, "structure": {"cell": {"a": 7.116, "b": 8.68, "c": 9.678, "alpha": 64.24, "beta": 76.49, "gamma": 69.02}, "sites": [["C", "2i", 0.0087, 0.2919, 0.3738], ["C", "2i", 0.0175, 0.5374, 0.7315], ["C", "2i", 0.1032, 0.4966, 0.1192], ["C", "2i", 0.1575, 0.3882, 0.6941], ["C", "2i", 0.2169, 0.622, 0.4376], ["C", "2i", 0.258, 0.4416, 0.5361], ["C", "2i", 0.3091, 0.6748, 0.2869], ["C", "2i", 0.3923, 0.3121, 0.4826], ["C", "2i", 0.4417, 0.5449, 0.2344], ["C", "2i", 0.4806, 0.3643, 0.3328], ["H", "2i", 0.1116, 0.1765, 0.3512], ["H", "2i", 0.0855, 0.6396, 0.0477], ["H", "2i", 0.4218, 0.1732, 0.5612], ["H", "2i", 0.4839, 0.4158, 0.8818], ["O", "2i", 0.0852, 0.7535, 0.4847], ["O", "2i", 0.1894, 0.2309, 0.784], ["O", "2i", 0.2151, 0.3799, 0.0745], ["I", "2i", 0.2537, 0.9435, 0.1416], ["I", "2i", 0.3311, 0.8324, 0.7495]], "relaxed_in": "r²SCAN+rVV10", "starting_structure": "a measured one from the Crystallography Open Database"}, "ground_state": {"method": "r²SCAN+rVV10", "program": "dft", "energy_above_hull_meV_per_atom": 328, "magnetic_order": "none"}, "notes_on_the_results": {"notes": ["Every transition is moved up by 0.77 eV, which makes the least direct gap 3.11 eV, as in HSE06. The band gap in HSE06 is 3.03 eV, and without phonons nothing is absorbed between the two.", "The transition across r²SCAN+rVV10's least direct gap, at a point near k = (0.57, 0.4, 0.04), is weak: its Kane energy 2|p|²/m is 0.09 eV, as a mean over polarisations. The first transition at that point whose mean Kane energy is 1 eV or more lies 1.89 eV higher.", "Some polarisation reaches 1 per μm at 3.11 eV, and at 3.24 eV all of them do, a spread of 0.12 eV. The first polarisation lies at 47° from b and the last at 23° from a, 83° apart.", "Up to 10 eV, the mean ε₂, smoothed by 0.1 eV, has peaks of 2.7 at 3.8 eV, 5.0 at 5.3 eV, 4.1 at 7.9 eV and 3.4 at 9.0 eV.", "Sunlight (AM1.5G) offers 1.7 mA/cm² above the band gap of 3.03 eV, of which a film 500 nm thick on a mirror, with no reflection at its front, absorbs 1.3 by direct transitions. With only the radiative loss of a perfect absorber with that gap, a film's efficiency would be 3.2%.", "Spin–orbit coupling, which is left out, narrows the least direct gap by 0.08 eV, and may move the onsets by as much."]}, "run_times": {"this_property": ["HSE06 single point with band energies (38 atoms, 24 k-points, bands at 7 k-points): 39 s on 32 vCPUs (Intel Xeon).", "r²SCAN+rVV10 single point with independent-particle optics (38 atoms, 36 k-points, 205 bands, k·p interpolation between the k-points): 53 s on 16 vCPUs (Intel Xeon).", "r²SCAN+rVV10 single point with independent-particle optics (38 atoms, 36 k-points, 1 k-point for the optics, 53 empty bands): 32 s on 16 vCPUs (Intel Xeon).", "Together these used 43 vCPU-minutes."]}}